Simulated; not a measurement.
{"formula": "FrMnInF6", "space_group": "Imma", "property": "Bader charges", "method": {"name": "r²SCAN+U (U = 1.7 eV on Mn), with Bader's analysis of the density", "program": "our DFT code", "known_error": "In our tests on over 100 crystals, our DFT code's and VASP's mean charges of an element differed by 0.01 e in the median, and by about 0.3 e at most, in perchlorates, where our DFT code's match a calculation with all the electrons."}, "notes": ["A Bader charge is not an oxidation state: in a salt it's usually smaller, and in an alloy it also counts how the atoms share the space.", "Our own script averages the atoms' charges, and gives any maximum of the density on a bond between two like atoms of a non-metal or metalloid to those atoms.", "The values leave out spin–orbit coupling.", "The remaining notes are on the crystal's structure and ground state.", "Nearly all the compounds of Fr from which the hull is built are copies of like elements' compounds, so a missing competing phase is likelier than usual.", "In our tests on five chlorides and bromides, the gap in r²SCAN with a U was up to 1.5 eV too narrow. We have tested no fluoride, whose gap may be several eV too narrow.", "r²SCAN+U can choose the wrong magnetic order, or give one to a crystal that really has none."], "values": {"mean_charges_e": {"Fr": 0.96, "Mn": 1.66, "In": 2.2, "F": -0.8}, "mean_basin_volumes_Å3": {"Fr": 45.3, "Mn": 9.9, "In": 11.1, "F": 16.5}}, "structure": {"cell": {"a": 7.654, "b": 7.866, "c": 11.031}, "sites": [["Fr", "4e", 0, 0.25, 0.6048], ["Mn", "4c", 0.25, 0.25, 0.25], ["In", "4a", 0, 0, 0], ["F", "4e", 0, 0.25, 0.3186], ["F", "4e", 0, 0.25, 0.9303], ["F", "16j", 0.1963, 0.0539, 0.1216]], "relaxed_in": "r²SCAN+U (U = 1.7 eV on Mn)", "starting_structure": "a guess, made by putting other elements into another crystal's structure, with its cell estimated from like compounds, by learned potentials and a fit to DFT's volumes"}, "ground_state": {"method": "r²SCAN+U", "program": "our DFT code", "energy_above_hull_meV_per_atom": 0, "magnetic_order": "antiferromagnetic"}, "run_times": {"this_property": ["Our DFT code, r²SCAN+U single point with Bader charges (18 atoms, 5×5×5 k-mesh, spin-polarised): 45 s on 16 vCPUs (Intel Xeon)."]}}